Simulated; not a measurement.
{"material": "amorphous SiO₂/largely crystalline HfO₂ with an oxide layer of 50% Dy and 50% Gd, at 3.6×10¹⁴ cations/cm²", "family": "thinner and thicker dipole layers between amorphous silica and largely crystalline hafnia", "design": {"dopant": "Dy", "codopant": "Gd", "share": 50, "cations": 4}, "added_cations_1e14_per_cm2": {"Dy": 1.81, "Gd": 1.81}, "method": "Learned potentials made this structure. NEP89 quenched the two films, and PET-MAD relaxed them, and then, with every mass set to 25 u, melted the middle of the stack at 5000 K, held it at 3200 K for 4.5 ps, cooled it to 1400 K in 9 ps and then to 100 K, and relaxed it. r²SCAN in VASP at 420 eV (PAW, Γ point, dipole correction) then relaxed it for up to 12 steps, towards 0.12 eV/Å. Atoms tagged 0 stayed where the potentials put them, and those tagged 2 moved as one body. A threshold shift is the vacuum step of a blank, which is the same stack with a layer of HfO₂, less this stack's. The learned potential is poor for open 4f shells, so it melted Y in place of Dy, and only the DFT relaxation tells the two apart. There Dy is trivalent, with its 4f electrons held in the core, so their levels are left out of the gap. The learned potential is poor for open 4f shells, so it melted Y in place of Gd, and only the DFT relaxation tells the two apart. There Gd is trivalent, with its 4f electrons held in the core, so their levels are left out of the gap. Our DFT code has no PAW file of Eu, Gd or Yb with 4f in the core, so VASP calculated these cells. The undoped ones are our DFT code's. The blank's layer has as many cations as this one. What HSE06 adds to the blank is taken from a blank with eight. No cell was tested for whether bonds still join the silica to the hafnia.", "check_against_measurements": "At this dose the method failed its check. With La, Al and Y, mean shifts from the blank were 0.165 V off, where predicting no shift gives 0.166, though the three came out in the measured order. From the stack with no layer, which wasn't the check's zero, they were 0.05 V off. The measured values were interpolated or scaled from other doses, and the other elements and quantities are unchecked at this one. Measured with Dy alone, in other stacks: about −0.25 V from a 1 nm cap, of which an unknown share reached the interface (Van Elshocht et al., Journal of Vacuum Science and Technology B 27, 209, 2009). Measured with Gd alone, in other stacks: about −0.35 V from a cap of unknown dose, though +0.11 V without the gate's silicon overlayer (Caraveo-Frescas et al., Applied Physics Letters, 2012).", "limits": "There is no silicon channel, gate metal or fixed charge, and the layer was put at the interface by hand. The potentials have no explicit long-range electrostatics. PET-MAD's energies favour large dipoles more than r²SCAN's do, so it probably exaggerates differences between layers. The slab's free faces can set its gap. The melt's height is fixed by an assumed volume for each oxide, which the added thickness mostly repeats.", "note": "This is one small glass. Its step scatters from glass to glass by 0.6 to 1.2 V, depending on the layer, so only the mean of many is a prediction. A state's shares are of its weight inside VASP's PAW spheres, and another division would give other shares.", "caution": "Some of these results are doubtful; see the notes after them.", "zero_of_the_shifts": "The blank only adds HfO₂ to HfO₂, which should shift nothing, yet its vacuum step lies 0.21 ± 0.05 V from that of the stack with no layer, for an unknown cause. So the zero of these shifts is unsure by about that much, and those from the blank were mostly more negative than the measured ones.", "threshold_shift_of_all_cells_V": {"mean": -0.305, "standard_error": 0.072, "cells": 127, "mean_from_the_stack_with_no_layer": -0.09}, "r2SCAN": {"vacuum_step_hafnia_less_silica_eV": -2.155, "slab_gap_eV": 3.984, "highest_filled_state_shares": {"O": 0.97, "Si": 0.01, "Hf": 0.0, "Gd": 0.02, "Dy": 0.0}, "lowest_empty_state_shares": {"O": 0.18, "Si": 0.0, "Hf": 0.79, "Gd": 0.01, "Dy": 0.03}, "threshold_shift_V": 1.864, "largest_force_left_eV_per_angstrom": 0.108, "dopants": {"Dy": {"effective_coordination_number": 5.97, "oxygen_bond_angstrom": 2.317, "share_of_its_oxygens_on_Si": 0.14, "share_of_its_oxygens_on_Hf": 0.79}, "Gd": {"effective_coordination_number": 4.7, "oxygen_bond_angstrom": 2.266, "share_of_its_oxygens_on_Si": 0.62, "share_of_its_oxygens_on_Hf": 0.38}}, "Si_O_Si_bridges": 40, "oxygens_on_one_Si": 16, "O_O_bonds": 0}, "structure_from_the_learned_potentials": {"cell_angstrom": [10.5, 10.5, 28.0], "elements": "O O O O Si O O Si O Si O Si O O O O O Si Si O O Si Si Si O Si O O O Si O O O Si Si O O O Si O Si O O Si O Si O O Si O O O O O Si O O O O O O Si O Si Si O O O Si O O Si O O Hf O O O O O Hf O Hf Hf O O O Hf Hf O Hf Hf O O Hf Hf O O O O O O O O O Hf O O Hf Hf O O O O O O O Hf O O O Hf Hf Hf O Hf Hf O O O Hf O O O Hf O O O Hf O Hf O Hf O O O Gd O O O Gd Dy O Dy", "tags": "1110101011001110101010100111111101010000011100000000000110011100111100011122121222121121222221111111221212212122121121211121112222122112211121221111111111", "positions_angstrom": [[7.538, 4.844, 11.186], [8.994, 5.853, 9.126], [2.681, 2.993, 12.26], [5.884, 2.443, 5.682], [3.878, 2.376, 11.365], [0.564, 1.267, 5.597], [4.476, 1.131, 12.223], [8.22, 1.629, 8.482], [10.042, 4.027, 10.724], [3.163, 5.953, 10.329], [4.979, 0.571, 7.448], [3.121, 4.092, 7.865], [5.886, 9.281, 12.16], [0.246, 8.571, 10.127], [1.139, 7.785, 12.456], [8.508, 2.124, 5.443], [9.152, 8.816, 12.411], [9.2, 8.319, 6.06], [1.531, 8.154, 9.199], [8.0, 7.351, 5.454], [5.774, 0.678, 10.178], [5.835, 0.018, 8.701], [10.284, 7.973, 11.609], [1.862, 1.843, 8.96], [3.276, 1.653, 5.814], [4.294, 8.058, 9.113], [8.536, 2.018, 10.004], [3.405, 4.726, 9.33], [2.841, 8.344, 14.625], [1.393, 8.57, 15.36], [2.987, 5.674, 11.881], [1.831, 6.632, 9.685], [7.012, 6.582, 7.731], [9.046, 5.282, 10.606], [3.934, 6.487, 6.352], [2.959, 8.929, 9.484], [9.583, 1.3, 7.679], [5.411, 6.386, 5.658], [4.66, 1.943, 6.632], [0.157, 7.94, 5.41], [6.974, 6.236, 6.129], [1.772, 2.082, 14.594], [3.192, 1.94, 9.942], [9.924, 2.408, 10.759], [1.915, 0.639, 7.868], [9.534, 1.0, 6.076], [1.792, 3.168, 7.997], [2.84, 7.321, 5.493], [8.152, 7.243, 8.691], [7.395, 0.229, 8.294], [2.162, 9.77, 5.607], [4.149, 7.168, 7.794], [7.429, 4.682, 5.811], [3.195, 5.057, 6.577], [1.643, 8.293, 5.99], [5.142, 3.49, 11.287], [4.475, 6.962, 10.297], [9.048, 9.944, 5.808], [7.467, 2.858, 7.724], [9.54, 6.466, 11.616], [6.79, 3.616, 13.464], [5.848, 0.336, 11.801], [4.41, 3.12, 7.721], [1.981, 0.748, 6.223], [6.25, 4.37, 12.07], [0.637, 1.713, 9.985], [5.553, 8.968, 8.847], [7.662, 7.86, 10.063], [7.337, 3.072, 6.116], [9.196, 7.953, 7.663], [1.437, 8.235, 7.587], [2.509, 3.265, 13.847], [9.794, 1.961, 12.294], [1.262, 3.885, 16.633], [2.106, 0.529, 22.162], [0.353, 6.927, 22.586], [9.206, 2.76, 17.244], [2.109, 9.775, 20.577], [2.898, 6.069, 17.701], [5.607, 9.783, 20.574], [9.105, 0.53, 22.16], [5.606, 7.256, 20.775], [9.233, 9.686, 18.439], [5.606, 0.532, 22.158], [8.908, 8.884, 16.701], [3.806, 0.4, 18.121], [5.606, 2.006, 20.768], [7.458, 2.023, 16.902], [7.357, 8.369, 21.058], [7.357, 4.487, 22.531], [5.606, 5.782, 22.163], [0.358, 3.115, 21.06], [3.857, 4.486, 22.534], [0.444, 0.436, 17.871], [5.428, 9.761, 18.442], [8.324, 2.28, 13.534], [0.32, 8.614, 18.998], [9.529, 3.579, 14.668], [5.479, 5.865, 16.724], [6.143, 3.468, 16.44], [0.356, 4.485, 22.531], [9.107, 7.251, 20.765], [7.14, 0.448, 17.968], [7.359, 6.929, 22.585], [7.412, 8.575, 18.917], [7.357, 3.119, 21.057], [2.106, 7.248, 20.772], [5.453, 8.559, 16.818], [3.855, 8.367, 21.062], [9.014, 4.402, 18.462], [7.356, 9.737, 22.533], [0.355, 9.734, 22.528], [7.255, 3.166, 18.825], [2.106, 1.998, 20.77], [0.364, 3.741, 19.043], [3.929, 3.55, 18.814], [3.854, 6.928, 22.59], [5.756, 4.517, 18.311], [9.107, 2.001, 20.77], [2.078, 8.626, 16.866], [3.942, 6.216, 14.812], [2.187, 4.414, 18.384], [3.856, 3.118, 21.059], [3.843, 7.369, 16.495], [7.353, 5.685, 18.567], [2.125, 9.843, 18.486], [2.106, 5.778, 22.163], [5.606, 4.534, 20.576], [3.856, 1.678, 22.586], [3.858, 9.736, 22.535], [2.343, 6.598, 13.478], [7.355, 1.68, 22.583], [9.104, 9.778, 20.575], [3.821, 8.49, 18.957], [5.39, 4.809, 14.834], [9.107, 4.528, 20.574], [0.356, 1.676, 22.589], [7.552, 7.554, 14.61], [0.127, 4.999, 15.478], [3.993, 3.555, 14.483], [9.106, 5.781, 22.157], [9.401, 5.664, 16.946], [0.357, 8.364, 21.057], [2.108, 4.527, 20.578], [8.382, 1.101, 15.218], [0.422, 9.798, 15.046], [7.089, 7.572, 12.148], [1.648, 4.715, 14.006], [7.119, 1.017, 12.58], [5.741, 5.696, 12.876], [8.765, 9.313, 14.528], [7.446, 7.258, 16.912], [0.76, 7.024, 15.092], [0.3, 1.65, 15.982]]}, "structure_after_r2SCAN": {"cell_angstrom": [10.5, 10.5, 28.0], "elements": "O O O O Si O O Si O Si O Si O O O O O Si Si O O Si Si Si O Si O O O Si O O O Si Si O O O Si O Si O O Si O Si O O Si O O O O O Si O O O O O O Si O Si Si O O O Si O O Si O O Hf O O O O O Hf O Hf Hf O O O Hf Hf O Hf Hf O O Hf Hf O O O O O O O O O Hf O O Hf Hf O O O O O O O Hf O O O Hf Hf Hf O Hf Hf O O O Hf O O O Hf O O O Hf O Hf O Hf O O O Gd O O O Gd Dy O Dy", "tags": "1110101011001110101010100111111101010000011100000000000110011100111100011122121222121121222221111111221212212122121121211121112222122112211121221111111111", "positions_angstrom": [[7.491, 4.83, 11.201], [8.969, 5.844, 9.139], [2.56, 3.018, 12.166], [5.884, 2.443, 5.682], [3.807, 2.401, 11.337], [0.564, 1.267, 5.597], [4.429, 1.192, 12.227], [8.22, 1.629, 8.482], [10.004, 4.026, 10.768], [3.131, 5.961, 10.315], [4.979, 0.571, 7.448], [3.121, 4.092, 7.865], [5.727, 9.295, 12.156], [0.16, 8.567, 10.046], [1.049, 7.902, 12.359], [8.508, 2.124, 5.443], [9.02, 8.845, 12.303], [9.2, 8.319, 6.06], [1.493, 8.161, 9.19], [8.0, 7.351, 5.454], [5.756, 0.687, 10.179], [5.835, 0.018, 8.701], [10.173, 8.014, 11.532], [1.862, 1.843, 8.96], [3.276, 1.653, 5.814], [4.263, 8.068, 9.107], [8.526, 2.023, 10.004], [3.389, 4.733, 9.327], [2.626, 8.432, 14.511], [1.145, 8.67, 15.188], [2.923, 5.701, 11.866], [1.8, 6.637, 9.67], [7.012, 6.582, 7.731], [9.008, 5.278, 10.622], [3.934, 6.487, 6.352], [2.923, 8.926, 9.505], [9.583, 1.3, 7.679], [5.411, 6.386, 5.658], [4.66, 1.943, 6.632], [0.157, 7.94, 5.41], [6.974, 6.236, 6.129], [1.575, 2.164, 14.488], [3.196, 1.912, 9.912], [9.91, 2.401, 10.773], [1.915, 0.639, 7.868], [9.534, 1.0, 6.076], [1.792, 3.168, 7.997], [2.84, 7.321, 5.493], [8.152, 7.243, 8.691], [7.395, 0.229, 8.294], [2.162, 9.77, 5.607], [4.149, 7.168, 7.794], [7.429, 4.682, 5.811], [3.195, 5.057, 6.577], [1.643, 8.293, 5.99], [5.051, 3.52, 11.22], [4.452, 6.968, 10.294], [9.048, 9.944, 5.808], [7.467, 2.858, 7.724], [9.498, 6.474, 11.614], [6.603, 3.618, 13.424], [5.765, 0.347, 11.794], [4.41, 3.12, 7.721], [1.981, 0.748, 6.223], [6.144, 4.386, 12.02], [0.64, 1.736, 9.999], [5.525, 8.977, 8.864], [7.645, 7.883, 10.038], [7.337, 3.072, 6.116], [9.196, 7.953, 7.663], [1.437, 8.235, 7.587], [2.314, 3.344, 13.735], [9.714, 1.948, 12.303], [1.01, 3.96, 16.477], [1.834, 0.656, 21.966], [0.082, 7.054, 22.39], [8.945, 2.889, 17.107], [1.838, 9.903, 20.382], [2.567, 6.182, 17.472], [5.335, 9.91, 20.378], [8.833, 0.657, 21.964], [5.335, 7.383, 20.579], [8.988, 9.802, 18.256], [5.334, 0.66, 21.962], [8.635, 9.036, 16.526], [3.545, 0.501, 17.948], [5.334, 2.133, 20.572], [7.195, 2.164, 16.778], [7.086, 8.497, 20.862], [7.085, 4.614, 22.335], [5.334, 5.909, 21.967], [0.086, 3.242, 20.864], [3.586, 4.614, 22.338], [0.192, 0.548, 17.719], [5.173, 9.874, 18.253], [8.189, 2.374, 13.442], [0.048, 8.724, 18.814], [9.335, 3.717, 14.519], [5.195, 5.994, 16.61], [5.91, 3.616, 16.312], [0.084, 4.612, 22.335], [8.835, 7.378, 20.569], [6.844, 0.572, 17.79], [7.088, 7.057, 22.389], [7.147, 8.704, 18.739], [7.085, 3.246, 20.861], [1.834, 7.375, 20.576], [5.207, 8.674, 16.643], [3.583, 8.495, 20.866], [8.765, 4.531, 18.279], [7.085, 9.864, 22.337], [0.083, 9.862, 22.332], [6.991, 3.286, 18.666], [1.835, 2.125, 20.574], [0.101, 3.866, 18.87], [3.665, 3.699, 18.642], [3.582, 7.055, 22.394], [5.502, 4.651, 18.155], [8.836, 2.128, 20.574], [1.816, 8.752, 16.704], [3.759, 6.333, 14.675], [1.92, 4.538, 18.208], [3.584, 3.246, 20.864], [3.588, 7.503, 16.343], [7.111, 5.791, 18.378], [1.874, 9.958, 18.303], [1.834, 5.906, 21.967], [5.334, 4.661, 20.38], [3.584, 1.805, 22.39], [3.586, 9.864, 22.339], [2.178, 6.666, 13.377], [7.083, 1.807, 22.387], [8.832, 9.906, 20.379], [3.561, 8.593, 18.764], [5.174, 4.909, 14.735], [8.835, 4.655, 20.378], [0.084, 1.804, 22.393], [7.351, 7.62, 14.475], [-0.073, 5.123, 15.33], [3.781, 3.668, 14.391], [8.834, 5.908, 21.961], [9.186, 5.775, 16.776], [0.085, 8.492, 20.861], [1.837, 4.654, 20.383], [8.206, 1.286, 15.142], [0.163, 9.888, 14.868], [6.916, 7.554, 12.076], [1.444, 4.791, 13.872], [7.061, 0.952, 12.606], [5.607, 5.711, 12.801], [8.459, 9.501, 14.322], [7.205, 7.38, 16.737], [0.55, 7.108, 14.945], [0.052, 1.78, 15.843]]}, "notes_on_the_results": {"known_limit": "Where our DFT code holds a lanthanide's 4f shell in the core, it uses pslibrary's PAW files with an added f projector. That projector was set by agreement with VASP, so a repeat in VASP isn't wholly independent. "}, "run_times": ["melt and quench of 2 cells with the learned potential PET-MAD, 64 runs (154 atoms): 1,922 to 4,210 s each on 4 vCPUs (AMD EPYC, Intel Xeon).", "r²SCAN relaxation in VASP, 128 runs (154 atoms): 624 to 10,352 s each on 16 vCPUs (AMD EPYC, Intel Xeon).", "HSE06 single point in VASP, 4 runs (154 atoms): 999 to 1,909 s each on 16 vCPUs (AMD EPYC, Intel Xeon)."]}